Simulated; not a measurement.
{"formula": "Na3PdAs3", "space_group": "C2/m", "property": "electric field gradients and quadrupole couplings", "method": {"name": "r²SCAN", "program": "dft", "known_error": "In our tests on 74 crystals, 83 quadrupole couplings of various elements lay typically 10% from the measured ones, and within 25% four times in five, though small ones can be far off."}, "notes": ["The gradients are for atoms at rest. Vzz is the tensor's principal value of largest size. A coupling is the size of eQVzz/h, for the isotope's tabulated quadrupole moment Q (Stone, IAEA, INDC(NDS)-0833, 2021). A site's number counts its element's sites in the structure's order."], "caution": "Some of these results are doubtful; see the notes after them.", "structure": {"cell": {"a": 10.569, "b": 4.431, "c": 13.506, "beta": 110.82}, "sites": [["Na", "4i", 0.0225, 0, 0.3722], ["Na", "4i", 0.1016, 0, 0.9189], ["Na", "4i", 0.2441, 0, 0.2279], ["Pd", "4i", 0.2532, 0, 0.5924], ["As", "4i", 0.3756, 0, 0.4602], ["As", "4i", 0.3929, 0, 0.9235], ["As", "4i", 0.4581, 0, 0.7668]], "relaxed_in": "r²SCAN", "starting_structure": "a calculated one from the Alexandria database"}, "values": {"sites": {"Na1": {"Vzz_1e21_V_per_m2": 0.25, "asymmetry": 0.75, "isotope": "23Na", "quadrupole_coupling_size_MHz": 0.627, "highest_NQR_line_MHz": 0.342}, "Na2": {"Vzz_1e21_V_per_m2": -0.36, "asymmetry": 0.71, "isotope": "23Na", "quadrupole_coupling_size_MHz": 0.899, "highest_NQR_line_MHz": 0.486}, "Na3": {"Vzz_1e21_V_per_m2": -0.3, "asymmetry": 0.41, "isotope": "23Na", "quadrupole_coupling_size_MHz": 0.743, "highest_NQR_line_MHz": 0.382}, "Pd": {"Vzz_1e21_V_per_m2": null}, "As1": {"Vzz_1e21_V_per_m2": 8.68, "asymmetry": 0.83, "Vzz_axis": "at 18° to its shortest bond (to As)", "isotope": "75As", "quadrupole_coupling_size_MHz": 65.2, "highest_NQR_line_MHz": 36.1}, "As2": {"Vzz_1e21_V_per_m2": -18.4, "asymmetry": 0.99, "isotope": "75As", "quadrupole_coupling_size_MHz": 139, "highest_NQR_line_MHz": 79.8}, "As3": {"Vzz_1e21_V_per_m2": 23.5, "asymmetry": 0.1, "Vzz_axis": "towards a neighbouring As", "isotope": "75As", "quadrupole_coupling_size_MHz": 177, "highest_NQR_line_MHz": 88.6}}}, "ground_state": {"method": "r²SCAN", "program": "dft", "energy_above_hull_meV_per_atom": 43, "magnetic_order": "none"}, "notes_on_the_results": {"notes": ["In 10²¹ V/m², Vzz comes out as +6.94 (asymmetry 0.36) at Pd. That isn't given as a value, since it's what is left of large parts that cancel, on which our codes have disagreed.", "By Löwdin's projections, As1's p orbital along the axis of Vzz holds 1.08 electrons, and the two across it 1.33 each on average; As2's p orbital along the axis of Vzz holds 1.57 electrons, and the two across it 1.13 each on average; As3's p orbital along the axis of Vzz holds 1.00 electrons, and the two across it 1.53 each on average. These counts move charge from anions to cations, so they compare only between sites with like neighbours, and to about 0.03 electron. In our tests such counts followed large changes of a gradient, but not always those of about 10%.", "At Na1, Na2 and Na3, a coarser mesh of k-points may change the gradient by up to a quarter, or by 0.04 × 10²¹ V/m² where it is small.", "Where the asymmetry is near 1, Vzz's sign and axis say little."]}, "run_times": {"this_property": ["r²SCAN single point with electric field gradients, 2 runs (14 atoms): 16 s (400 k-points) and 26 s (735 k-points) on 16 vCPUs (Intel Xeon).", "r²SCAN single point (14 atoms, 400 k-points): 40 s on 16 vCPUs (Intel Xeon).", "Together these used 22 vCPU-minutes."]}}